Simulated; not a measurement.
{"film": "amorphous In–Ga oxide (In:Ga = 3:1)", "defect": "an added H₂ molecule", "series": "H₂ molecules in amorphous In–Ga oxide (In:Ga = 3:1), from site to site", "method": "Plane-wave PAW DFT in our DFT code, at the one k-point (¼, ¼, ¼) and at the film's own fixed lattice. r²SCAN found the structures, with the middle of a smooth cutoff at 330 eV in the searches and then at 540 eV. HSE06, DD-PBE0 and HISS are single points at those structures, at 510 eV. DD-PBE0 has 1/ε∞ = 0.255 of exact exchange, by the film's calculated ε∞, and HISS is a double range-separated hybrid. An even number of electrons was relaxed without spin, and then tested for a lower magnetic state in r²SCAN, but in the hybrids only at saddles with a narrow gap. \"HSE06, relaxed\" is no single point, but has each structure converged again in HSE06. At each charge DFT relaxed starting structures about the site, and for a full shell that stayed there a learned potential proposed more. The lowest form at the site was taken, which needn't be the lowest in the cell. Where hops were searched, it then settled, step by step, into any lower minimum that it reaches with its electrons kept, either over less than 0.2 eV or, if that minimum is no hop away, by a way no higher than its lowest hop. Values are for the settled form unless they say otherwise. Only intact H₂ was searched, and a split pair may lie lower. Its turning is treated as a harmonic vibration, which is crude in a wide void. A formation energy has the Fermi level at the conduction edge, counts O from ½O₂ and H from ½H₂ at rest, and has Kumagai and Oba's correction for a charge's images. A level (q/q′) is the Fermi level at which those charges tie. Levels are counted from the same method's conduction edge in the perfect cell, with its atoms at rest, so a negative one is in the gap and a positive one in the band. That edge is at Γ, from a 2×2×2 mesh. Electrons that spread over more than a quarter of the atoms are the band's, and give no value. Atoms' shares and charges, lengths and harmonic wavenumbers are r²SCAN's. A free energy adds the ideal gas and three modes for each atom that comes or goes, and no other change in the film's vibrations or edges. To see whether the glass itself had relaxed, each full shell's form was undone, with any missing O put back in the best of up to 25 holes. A form one hop away wasn't, and may include such a gain. It's the end of one of the lowest few hops, and others may end lower. In, Ga and Zn count as bonded to O within 2.65, 2.35 and 2.5 Å, and to H within 2.45, 2.2 and 2.25. A bond to O is broken or made if it passes that by 0.15 Å on both sides. Coordinates are in Å from the O, the vacant site, the H or the middle of two H.", "film's_making": "The film is modelled by 8 cubic, periodic and stoichiometric cells of 180 atoms, with no surface and no hydrogen of their own. A learned potential cooled each from a melt, at 10 K/ps from 1,900 to 700 K, at no pressure. r²SCAN relaxed the cells to zero pressure, though a cube keeps a shear stress of about 1 GPa, and aged them: it put a vacancy (neutral, and +2) or a proton at each O, or a hydride beside each metal atom, relaxed, undid that and relaxed again, and kept any form that was over 0.04 eV lower with no O–O or metal–metal bond. A wider search can still find lower ones. A sputtered or ALD film isn't made so, and its structure may differ.", "known_errors": "At 34 sites r²SCAN's search was repeated with twice the effort and another seed. Of their 60 forms, 49 kept their energy within 0.05 eV. Seven came out lower, by up to 0.4 eV (about 30% of r²SCAN's gap), and four higher, by up to 0.75. Forms in five compositions were relaxed again in cells eight times as large, in r²SCAN at the lower cutoff and with no new search. Some bare vacancies then gave their electrons to the band, and fell by 0.4 to 1.5 eV (30% of r²SCAN's gap or more), so the small cell can hold forms that a film wouldn't. They were all three neutral ones whose filled level lay within 0.3 eV of the conduction edge, three of 13 from there to 0.7, and seven of nine at +1 within 0.6, but none of 13 deeper forms. With electrons kept at the defect, 39 levels moved by 0.05 eV (root mean square; 4% of that gap), and 81 formation energies by 0.06, but 20 others, in which more than five atoms move over 0.5 Å, by 0.18 (15%). At the same structures, 16 r²SCAN levels differed in VASP by 0.04 eV, and 40 formation energies by 0.07 (root mean squares; 3 and 5% of the gap). From each method's conduction edge, 29 levels lay on average 0.57 eV higher in r²SCAN than in the RPA with G₀W₀'s edge, and 0.40 higher in HSE06 (19 and 14% of G₀W₀'s gap). DD-PBE0's and HISS's differed from the RPA's by 2 and 5% of it (root mean squares), though their gaps are 17% wider.", "lab_check": "We found no measured energy of H₂ in such a film, so that is unchecked. In crystalline ZnO, r²SCAN's harmonic H–H stretch was 1.4% under the one that measured lines imply.", "cell": {"atoms": "In54 Ga18 O108", "side_Å": 13.27, "film's_density_g/cm³": 6.51}, "site": "cell 1, site 112, an O that was chosen beside its cell's widest void", "cell's_gap_eV": {"r²SCAN": 1.26, "HSE06": 2.26, "DD-PBE0": 3.0, "HISS": 3.22, "HSE06, relaxed": 2.33}, "charges": [{"charge": "0", "starting_structures": "33, of which 4 went to another place or bonding", "hydrogen_is": "H₂", "hydrogen": [{"nearest_O_Å": 2.235, "other_H_Å": 0.748, "Bader_charge_e": -0.06}, {"nearest_O_Å": 2.286, "other_H_Å": 0.748, "Bader_charge_e": 0.04}], "from_the_chosen_site_Å": 2.57, "film's_change": {"furthest_move": "O by 0.14 Å"}, "atoms_within_3.5_Å_xyz": "H 0.17 0.22 0.26; H -0.17 -0.22 -0.26; O -2.17 -1.25 0.31; O 1.33 1.87 1.21; O -1.07 -0.25 -2.35; In -0.50 -2.32 1.40; O 2.72 -0.26 -0.35; O -0.02 2.34 -1.53; In 2.40 0.06 1.66; O 0.98 -1.09 2.66; O 0.69 -2.95 -0.19; In -2.63 0.36 1.76; Ga -0.15 1.19 -2.97; O -2.92 1.40 -0.18; In 1.95 2.59 -0.74; In -3.01 -0.36 -1.45; In 2.28 -2.11 -1.37", "H's_wavenumbers_cm⁻¹": [4285, 615, 462, 443, 427, 256], "formation_energy_eV": {"r²SCAN": 0.19, "HSE06": 0.3, "DD-PBE0": 0.29, "HISS": 0.24, "HSE06, relaxed": 0.3}, "to_add_for_a_free_energy_eV": {"for its H, against 0.05 bar of H₂": {"100 °C": 0.6, "250 °C": 0.81, "400 °C": 1.02}}}], "note_on_the_runs": "A run of rough relaxations has up to four, with the time of all and the steps of the longest.", "run_times": ["rough r²SCAN relaxations of a search, in our DFT code, 10 runs (180 to 182 atoms): 100 to 546 s each on 8 vCPUs (AMD EPYC).", "relaxations with a learned potential, and not DFT (182 atoms): 9 s on one shared H100.", "r²SCAN relaxation and single point, in our DFT code (182 atoms): 162 s on 8 vCPUs (AMD EPYC).", "single points in HSE06, DD-PBE0, HISS, with the search for lower states, in our DFT code, 2 runs (180 to 182 atoms): 39 to 48 s each on one H200.", "HSE06 relaxation and single point, in our DFT code, 2 runs (180 to 182 atoms): 23 to 31 s each on one H200.", "r²SCAN force constants by finite differences, in our DFT code (182 atoms): 413 s on 8 vCPUs (AMD EPYC).", "the molecule H₂ in each method, in our DFT code (2 atoms): 44 s on one H200.", "rough r²SCAN relaxations of a search, in our DFT code (180 atoms): 10 s on one H200.", "r²SCAN relaxation and single point, in our DFT code (180 atoms): 19 s on one H200.", "single points in r²SCAN, HSE06, DD-PBE0, HISS, with the search for lower states, in our DFT code (180 atoms): 139 s on one H200.", "single points in HSE06, with the search for lower states, in our DFT code (180 atoms): 42 s on one H200."]}